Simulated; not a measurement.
{"formula": "ScAlO3", "space_group": "Pnma", "property": "point defect", "of": {"defect": "interstitial O"}, "method": {"name": "HSE06 supercell at one k-point, with the atoms held where r²SCAN left them after a search in PBEsol, and corrected for its size", "program": "VASP 6.6.1, with our DFT code for the band gap and the permittivities, and pydefect 0.10.1 for the correction", "known_error": "This sort of defect wasn't checked systematically, but donors' levels deeper than 0.1 eV were 0.3 eV from measured ones on average, and anion vacancies' 0.5 eV."}, "notes": ["Charges from +2 to −2 were calculated, in a supercell of 80 atoms whose images lie 9.9 Å apart. There, at one mean-value k-point, away from Γ, VASP relaxed 16 defect structures with PBEsol, and then, with r²SCAN, the best at each charge that the defect held. A relaxation stops, often at its first step in the second functional, once it is predicted to gain under 4 meV more in the first or 8 meV in the second, and that gain is counted. One that runs out of steps may have up to 50 meV left. The size correction (after Kumagai and Oba) uses a static permittivity of 16 to 20 by axis.", "VASP then ran HSE06 on six of the defect's structures and on the perfect cell, with the atoms held. Those are the states that were stable in r²SCAN or might become so, and the hybrid hasn't tested any other charge. The valence-band top is the perfect cell's highest level, moved by r²SCAN's step from its k-point to the true top, and the gap of 6.6 eV is HSE06's by our DFT code.", "Each charge's spin was chosen in PBEsol, at a k-point that splits degenerate levels, so a higher one may be the true one. Only its likeliest places were calculated, so a lower one may have been missed. Only the nearest neighbours are listed, so longer bonds may be left out.", "The remaining notes are on the crystal's structure and ground state.", "The gap in r²SCAN is typically 20 to 30% too narrow, by our tests."], "caution": "Some of these results are doubtful; see the notes after them.", "structure": {"cell": {"a": 5.223, "b": 7.211, "c": 4.929}, "sites": [["Sc", "4c", 0.0695, 0.25, 0.4784], ["Al", "4a", 0, 0, 0], ["O", "4c", 0.4555, 0.25, 0.6208], ["O", "8d", 0.1947, 0.5617, 0.6915]], "relaxed_in": "r²SCAN", "starting_structure": "a measured one from the Crystallography Open Database"}, "values": {"host_band_gap_eV": 6.57, "stable_charges": [1, 0, -2], "further_charges_may_be_stable": true, "transition_levels": [{"charges": "+1/0", "above_valence_band_eV": 0.84, "below_conduction_band_eV": 5.74}, {"charges": "0/-2", "above_valence_band_eV": 3.62, "below_conduction_band_eV": 2.95}]}, "ground_state": {"method": "r²SCAN", "program": "our DFT code", "energy_above_hull_meV_per_atom": 15, "magnetic_order": "none"}, "notes_on_the_results": {"notes": ["The study in r²SCAN has these doubts. At a charge of +2, but for the move of the valence-band top to HSE06's, holes are bound hardly more deeply than in the perfect crystal, if at all, and may lie on the host. So that charge isn't counted. Whether a charge more positive than +1 is stable isn't known, since that turns on an energy that this method can't give. The hybrid ran only on its structures, so a level beside a charge of +2 isn't settled here either.", "As the Fermi level rises through the gap, the defect's charge goes from +1 to 0, then −2. (+1/0) lies 0.84 eV above the valence-band top and 5.74 eV below the conduction-band bottom. (0/−2) lies 3.62 eV above the valence-band top and 2.95 eV below the conduction-band bottom. It takes more than one electron at once (negative U), and there the charge −1 lies 0.57 eV higher.", "Counting from the valence-band top, the study from r²SCAN's energies, in the same gap, has (+2/+1) at 0.06 eV; (+1/0) at 1.08 eV; (0/−2) at 3.54 eV. Not all of that study's levels are settled.", "At a charge of −2, it has 2 Al at 1.90 to 1.94 Å, 2 Sc at 1.95 to 2.05 Å and 3 O at 2.13 to 2.16 Å, and 2 O atoms have moved 0.6 to 0.7 Å away from it. At a charge of 0, it has 1 O at 1.43 Å. At a charge of +1, with one unpaired electron and 65% of the atoms' spin on two O, it has 1 O at 1.34 Å, and one O atom has moved 0.7 Å away from it.", "At a charge of 0, HSE06 leaves a force of 1.4 eV/Å, net of any in the perfect cell, on an atom, so that state might gain up to some tenths of an eV by relaxing.", "HSE06 often makes so wide a gap too narrow, by a few tenths of an eV or, in the widest, by over 2 eV, so levels may lie further from one edge or both than is given, and one just inside the true gap may be missed."]}, "run_times": {"this_property": ["Our DFT code, r²SCAN single point (20 atoms, 72 k-points): 7 s on 4 vCPUs (AMD EPYC).", "Our DFT code, HSE06 single point with band energies (20 atoms, 36 k-points, bands at 4 k-points): 47 s on 16 vCPUs (AMD EPYC).", "Our DFT code, r²SCAN single point with band energies (20 atoms, 96 k-points, bands at 4 k-points): 13 s on 4 vCPUs (AMD EPYC).", "Our DFT code, r²SCAN DFPT Γ-point phonons, permittivity and Born charges with their ground state (20 atoms, 72 k-points, further k-points of its own for the field's response): 28 s on 16 vCPUs (AMD EPYC).", "pydefect, finite-size charge corrections, 29 runs: 2 to 3 s each on 4 vCPUs, summing to 62 s.", "Its runs, timed or not, include those on the perfect crystal, and the semilocal search for the defect's structures."]}}